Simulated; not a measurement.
{"what": "Decomposition of C6H6 in the gas", "formula": "C6H6", "abbreviations": {"C6H6": "benzene, C6H6"}, "about": "The first step by which one uncharged molecule falls into two, in the gas, which competes with atomic layer deposition. Routes of several steps, chains of radicals, reactions between molecules and those on surfaces weren't searched, and any of them can be far faster. The molecule is a precursor, a co-reactant or a possible by-product of a cycle that deposits a conductor, and may never have been made. Formulas show which atoms are joined, and no multiple bonds.", "method": {"program": "The DFT code, in Gaussian basis sets, with all electrons and scalar relativity (X2C), but for the values that are marked as in plane waves.", "search": "The learned potential OrbMol-v2 searched each species' shapes, conformers and spins. It also ranked the breaking of every bond outside a ring, and the usual eliminations, in which an atom or group moves through a ring of up to six to another that then leaves. It sought the saddles of up to six with low products. DFT followed the loss of each ligand from a metal, and what the potential found likeliest of the rest. Retro-ene steps, those that break two bonds of a ring, and most within one alkyl group weren't searched.", "structures": "The lowest few forms of each low spin, and the saddles, were relaxed in PBE0-D3(BJ), which also gave the harmonic vibrations. That used x2c-TZVPPall on C and H, and the energies' basis on other atoms.", "energies": "Single points on those structures, each with a search for lower electronic states, in x2c-TZVPPall (quadruple zeta from K on) with added diffuse functions, and with no counterpoise correction. Open shells are unrestricted, and so is a singlet where that lowers it. Each species has the spin that is lowest in ωB97M-V, which is the main method, and a saddle has the molecule's. ωB97M(2) is a double hybrid, which can fail badly for a partly filled d shell.", "CCSD(T)": "On restricted Hartree–Fock orbitals, in x2c-TZVPPall, plus MP2's change on going to x2c-QZVPPall with added diffuse functions. Hf to Hg instead have cc-pwCVTZ-PP and cc-pwCVQZ-PP, with core potentials. The valence is correlated, with any shells just under it. It isn't extrapolated to a complete basis.", "plane_waves": "Four functionals that are used on metals' surfaces are shown for comparison, and enter no rate. They are PAW single points on the same structures and spins, with 10 Å or more between periodic images, and cutoffs centred on 510 or 570 eV. RPBE has no dispersion, and optB88-vdW is close kin to rev-vdW-DF2, so their agreement shows little.", "thermal_terms": "An ideal gas of rigid rotors with unscaled harmonic vibrations, in one conformer. The entropy of modes under about 100 cm⁻¹ is damped by Grimme's formula. All the methods share these terms, and the spin–orbit shift.", "charges_and_bond_orders": "Intrinsic charges come from the DFT code's own form of intrinsic atomic orbitals, and bond orders are Wiberg–Mayer indices in similar orbitals.", "rates": "A channel with a saddle has transition-state theory's rate, with no tunnelling. One without is a rough ceiling, as no path was calculated: the equilibrium constant, times the rate at which its products would rejoin at every collision of hard spheres 5 Å across. That ceiling and kT/h cap every channel. A barrier to rejoining, a change of spin or the need to line up can make the real rate lower by powers of ten. Each is then slowed to 100 Pa of N2 by Lindemann and Hinshelwood's formula, with strong collisions and harmonic states. They're forward rates alone, and an error of 10 kJ/mol changes one 8-fold at 300 °C. The shared entropies' error can be tenfold too, and isn't in the spread."}, "check_against_measurements": "On 36 measured main-group bond enthalpies (nearly all to H, halogens or alkyls, and none of them to Ga or In), ωB97M-V is off by a mean of 10 kJ/mol (3.1%), and passes the marks that were set beforehand. Against 5 measured rates of silanes' and aluminium alkyls' eliminations at high pressure, the rates were off by a mean factor of 18.1 in ωB97M-V, 19.8 in PBE0-D3(BJ) and 86.0 in r²SCAN-D4. As free-energy barriers, in ωB97M-V, 8 differences between them of over 0.2 eV (0.68 on average) were 29% off, and 100% had the right sign. So ωB97M-V missed our pass mark (tenfold, with differences under 50% off and 85% right in sign). No transition metal's rate was checked, nor the slowing at low pressure.", "searched": {"starts_of_the_molecule": 16, "channels_ranked_by_the_learned_potential": 3, "saddles_sought": 1, "saddles_that_it_found": 0}, "doubts": ["A molecule with a ring or a multiple bond often falls apart fastest by a shift of hydrogen, a retro-ene step or its ring's opening, which the total lacks.", "Some of these results are doubtful; see the notes after them."], "channels": [{"reaction": "C6H6 → cyclo[CCHCHCHCHCH] + H", "how": "a covalent bond breaks", "products_less_the_molecule": {"enthalpy_at_298_K_kJ_per_mol": {"ωB97M-V": 474.0, "PBE0-D3(BJ)": 457.0, "r²SCAN-D4": 448.1, "ωB97M(2)": 474.9, "CCSD(T)": 470.5}, "agreement": "They agree on its sign, and span 27 kJ/mol, or 6% of ωB97M-V's.", "the_same_in_plane_waves": {"rev-vdW-DF2": 464.6, "r²SCAN+rVV10": 447.8, "optB88-vdW": 460.9, "RPBE": 440.9}, "PBE0-D3(BJ)_entropy_at_298_K_and_1_bar_J_per_mol_K": 135}, "ceiling_on_the_forward_rate_at_300_°C": {"log10_per_s_in_100_Pa_of_N2": {"ωB97M-V": -25.5, "PBE0-D3(BJ)": -23.9, "r²SCAN-D4": -23.1, "ωB97M(2)": -25.6, "CCSD(T)": -25.2}, "in_ωB97M-V": {"at_high_pressure": {"log10_per_s": -25.5, "Arrhenius_energy_kJ_per_mol": 476, "log10_of_the_prefactor_per_s": 17.9}, "log10_of_the_share_of_10_Pa_of_this_reactant_that_this_step_alone_would_split_at_equilibrium": -16.0}}}, {"reaction": "C6H6 → cyclo[CCCHCHCHCH] + H2", "how": "an elimination", "products_less_the_molecule": {"enthalpy_at_298_K_kJ_per_mol": {"ωB97M-V": 400.6, "PBE0-D3(BJ)": 413.6, "r²SCAN-D4": 393.0, "ωB97M(2)": 395.3, "CCSD(T)": 377.7}, "agreement": "They agree on its sign, and span 36 kJ/mol, or 9% of ωB97M-V's.", "the_same_in_plane_waves": {"rev-vdW-DF2": 364.7, "r²SCAN+rVV10": 392.6, "optB88-vdW": 362.8, "RPBE": 359.2}, "PBE0-D3(BJ)_entropy_at_298_K_and_1_bar_J_per_mol_K": 145}, "saddle": "In 48 tries the learned potential found no saddle that joins these, which doesn't show that there is none. It has no rate."}], "these_channels_together": {"conditions": "10 Pa of the vapour in 100 Pa of N2. In ωB97M-V at 300 °C the fastest is C6H6 → cyclo[CCHCHCHCHCH] + H, which has only a ceiling. It's for single molecules, with no oligomer counted.", "fastest_of_them_at_300_°C": "the same in every method", "log10_of_the_ceiling_on_the_forward_rate_per_s": {"100 °C": {"ωB97M-V": -48.7, "PBE0-D3(BJ)": -46.3, "r²SCAN-D4": -45.0, "ωB97M(2)": -48.8, "CCSD(T)": -48.2}, "200 °C": {"ωB97M-V": -34.6, "PBE0-D3(BJ)": -32.8, "r²SCAN-D4": -31.8, "ωB97M(2)": -34.7, "CCSD(T)": -34.3}, "300 °C": {"ωB97M-V": -25.5, "PBE0-D3(BJ)": -23.9, "r²SCAN-D4": -23.1, "ωB97M(2)": -25.6, "CCSD(T)": -25.2}, "400 °C": {"ωB97M-V": -19.0, "PBE0-D3(BJ)": -17.7, "r²SCAN-D4": -17.0, "ωB97M(2)": -19.1, "CCSD(T)": -18.8}}, "spread_across_methods_in_powers_of_ten": {"100 °C": 3.8, "200 °C": 3.0, "300 °C": 2.4, "400 °C": 2.1}, "°C_at_which_the_ceiling_on_the_forward_rate_reaches_0.01_per_s": {"ωB97M-V": "over 800", "PBE0-D3(BJ)": "over 800", "r²SCAN-D4": "over 800", "ωB97M(2)": "over 800", "CCSD(T)": "over 800"}, "°C_at_which_C6H6 → cyclo[CCHCHCHCHCH] + H_alone_would_split_1%_of_10_Pa_of_its_reactant_at_equilibrium": {"ωB97M-V": "over 800", "PBE0-D3(BJ)": "over 800", "r²SCAN-D4": "over 800", "ωB97M(2)": "over 800", "CCSD(T)": "over 800"}}, "species": [{"species": "C6H6", "spin_in_ωB97M-V": "singlet", "in_PBE0-D3(BJ)": {"bond_lengths_Å": {"C–H": [1.08], "C–C": [1.39]}, "dipole_moment_D": 0.0, "highest_filled_level_eV": -7.32, "orbital_gap_eV": 7.07, "zero_point_energy_kJ_per_mol": 265.1, "entropy_at_298_K_J_per_mol_K": 268, "atoms_Å": "C 0.000 0.000 0.000; H -0.097 1.039 -0.291; C 0.476 -0.326 1.262; H 0.750 0.459 1.957; C 0.600 -1.657 1.634; H 0.972 -1.911 2.620; C 0.249 -2.661 0.744; H 0.346 -3.701 1.035; C -0.227 -2.336 -0.518; H -0.501 -3.120 -1.212; C -0.351 -1.005 -0.890; H -0.722 -0.750 -1.875"}}, {"species": "cyclo[CCHCHCHCHCH]", "spin_in_ωB97M-V": "doublet", "in_PBE0-D3(BJ)": {"bond_lengths_Å": {"C–C": [1.37, 1.39, 1.4], "C–H": [1.08]}, "atoms_Å": "C 0.000 0.000 0.000; C -1.264 -0.523 -0.020; H -2.134 0.068 -0.278; C -1.383 -1.873 0.313; H -2.361 -2.341 0.314; C -0.255 -2.613 0.640; H -0.357 -3.660 0.896; C 1.002 -2.025 0.642; H 1.877 -2.611 0.899; C 1.147 -0.677 0.314; H 2.121 -0.203 0.310"}}, {"species": "H", "spin_in_ωB97M-V": "doublet"}, {"species": "cyclo[CCCHCHCHCH]", "spin_in_ωB97M-V": "singlet", "in_PBE0-D3(BJ)": {"bond_lengths_Å": {"C–C": [1.24, 1.38, 1.4], "C–H": [1.08]}, "atoms_Å": "C 0.000 0.000 0.000; C -1.138 -0.349 -0.349; C -1.950 -1.277 0.259; H -2.943 -1.581 -0.045; C -1.306 -1.813 1.384; H -1.825 -2.563 1.971; C -0.024 -1.420 1.777; H 0.416 -1.876 2.658; C 0.721 -0.458 1.078; H 1.713 -0.154 1.382"}}, {"species": "H2", "spin_in_ωB97M-V": "singlet", "in_PBE0-D3(BJ)": {"bond_lengths_Å": {"H–H": [0.74]}, "atoms_Å": "H 0.000 0.000 0.000; H -0.017 0.678 -0.309"}}], "relaxed_again_in_plane_waves": {"method": "From the same search, relaxed in rev-vdW-DF2 with the spin held, and with vibrations by finite differences. Its entropy is harmonic, at 1 bar, with softer modes raised to 50 cm⁻¹.", "species": [{"species": "C6H6", "in_rev-vdW-DF2": {"spin": "singlet", "entropy_at_298_K_J_per_mol_K": 270, "wavenumbers_cm⁻¹_(imaginary_as_negative)": "396 396 604 604 660 703 834 834 955 956 984 993 1000 1035 1036 1144 1165 1165 1340 1341 1471 1472 1592 1592 3070 3079 3080 3094 3094 3103"}}]}, "notes_on_the_results": {"doubts": ["The total lacks C6H6 → cyclo[CCCHCHCHCH] + H2, which has no rate but may be faster."]}, "run_times": ["search over shapes, conformers and spins, with the learned potential OrbMol-v2, 4 runs (2 to 12 atoms): 13 to 27 s each on 4 vCPUs (AMD EPYC, Intel Xeon).", "rev-vdW-DF2 relaxations and vibrations in plane waves, in the DFT code (12 atoms): 401 s on 8 vCPUs (AMD EPYC).", "single points in four functionals in plane waves, in the DFT code, 6 runs (1 to 12 atoms): 44 to 170 s each on 8 vCPUs (AMD EPYC).", "PBE0-D3(BJ) relaxations and vibrations, in the DFT code, 5 runs (1 to 12 atoms): 3 to 91 s each on 4 vCPUs (AMD EPYC).", "single points in four functionals, with PBE0's charges and bond orders, in the DFT code, 5 runs (1 to 12 atoms): 4 to 78 s each on 4 vCPUs (AMD EPYC).", "survey of the ways to fall apart, with the learned potential OrbMol-v2 (12 atoms): 17 s on 4 vCPUs (AMD EPYC).", "CCSD(T) in a triple-zeta basis, and MP2 in a quadruple-zeta one, in the DFT code, 2 runs (11 to 12 atoms): 22 to 106 s each on 16 vCPUs (AMD EPYC).", "CCSD(T) in a triple-zeta basis, and MP2 in a quadruple-zeta one, in the DFT code, 2 runs (1 to 2 atoms): 2 to 3 s each on 4 vCPUs (AMD EPYC).", "search for a saddle point, with the learned potential OrbMol-v2 (12 atoms): 225 s on 4 vCPUs (AMD EPYC).", "CCSD(T) in a triple-zeta basis, and MP2 in a quadruple-zeta one, in the DFT code (10 atoms): 42 s on 8 vCPUs (AMD EPYC)."]}